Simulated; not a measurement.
{"formula": "KBiSnI6", "space_group": "P312", "property": "spin–orbit splittings at the band edges", "method": {"name": "r²SCAN with spin–orbit coupling", "program": "dft", "known_error": "In our tests on 11 semiconductors with no atom heavier than tellurium, r²SCAN's split-off energies were typically 5% under the measured ones (in Carrier and Wei, arXiv:cond-mat/0403409), while its gaps are usually too narrow, and its spin splittings have had only one test against measurement (Sakano et al., arXiv:1205.3005)."}, "notes": ["The bands, and so the gap, were made self-consistent with spin–orbit coupling, with no atom moved.", "Coordinates of k are in the reciprocal axes of the conventional cell.", "The remaining notes are on the crystal's structure and ground state.", "Without spin–orbit coupling, the gap in r²SCAN+rVV10 of a compound of Pb, Bi or Po can be far wider than the real one, as it is in PbTe and Bi₂Te₃.", "With spin–orbit coupling a gap in r²SCAN+rVV10 is usually too narrow, so it needn't be nearer the real one than the gap without."], "structure": {"cell": {"a": 7.944, "c": 7.432}, "sites": [["K", "1a", 0, 0, 0], ["Bi", "1d", "1/3", "2/3", 0.5], ["Sn", "1f", "2/3", "1/3", 0.5], ["I", "6l", 0.0076, 0.368, 0.2535]], "relaxed_in": "r²SCAN+rVV10", "starting_structure": "a calculated one from the Alexandria database"}, "values": {"r²SCAN_gap_without_the_coupling_eV": 2.29, "r²SCAN_gap_with_the_coupling_eV": 1.32, "valence_top_at": "near k = (0.08, 0.04, 0.5)", "conduction_bottom_at": "near k = (0, 0, 0.46)", "valence_spin_splitting_meV": 68, "valence_spin_splitting_coefficient_α_eV_Å": 0.37, "conduction_spin_splitting_meV": 35, "conduction_spin_splitting_coefficient_α_eV_Å": 0.51}, "ground_state": {"method": "r²SCAN+rVV10", "program": "dft", "energy_above_hull_meV_per_atom": 32, "magnetic_order": "none"}, "notes_on_the_results": {"notes": ["Without the coupling, the conduction edge at A has three levels within 154 meV. With it, the second pair of levels there lies 1.31 eV higher than the first, and the third 1.49 eV higher. The closest fit to one threefold level has a split-off energy of 1.40 eV. That doesn't count as a value, since without the coupling another level lies 1.13 eV higher, and the coupling here may be strong enough to mingle the two.", "Without the coupling, the valence edge isn't a threefold level that lies clear of the other bands, so it gets no split-off energy.", "Spins at the valence edge: the band's two branches lie 68 meV apart. The edge lies 0.101 Å⁻¹ from A, where time reversal makes them meet, and 20 meV higher than the band there. Near A they part by 2αk, with a linear coefficient α of 0.37 eV Å across [0 0 1] and 0.16 along it. The spins point towards the point or away from it, in a radial pattern. Their component along any one axis makes up at most 46% of their squared length, with each direction of k weighted by its splitting squared. Rashba's pattern makes up 0% of the spins' squared length, with the same weights.", "Spins at the conduction edge: the band's two branches lie 35 meV apart. The edge lies 0.035 Å⁻¹ from A, where time reversal makes them meet, and 11 meV lower than the band there. Near A they part by 2αk, with a linear coefficient α of 0.51 eV Å along [0 0 1] and 0.21 across it. The spins point towards the point or away from it, in a radial pattern. Their component along any one axis makes up at most 65% of their squared length, with each direction of k weighted by its splitting squared. Rashba's pattern makes up 0% of the spins' squared length, with the same weights."]}, "run_times": {"this_property": ["r²SCAN single point, 2 runs (9 atoms): 13 s (3×3×3 k-mesh) and 28 s (5×5×5 k-mesh) on 4 vCPUs (Intel Xeon).", "r²SCAN single point with band energies, 2 runs (9 atoms, 3×3×3 k-mesh): 18 s (bands at 9 k-points) and 41 s (bands at 40 k-points) on 4 vCPUs (Intel Xeon).", "r²SCAN+SOC single point with band energies (9 atoms, 3×3×3 k-mesh, with a search for the band edges over many further k-points): 26 s on 16 vCPUs (AMD EPYC).", "Together these used 14 vCPU-minutes."]}}